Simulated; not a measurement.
{"formula": "Rb2PoCl6", "space_group": "Fm-3m", "property": "orbital make-up of the electronic states", "method": {"name": "r²SCAN+rVV10, with Löwdin's projections of the states", "program": "our DFT code", "known_error": "In our tests on 61 crystals, our DFT code and VASP agreed within 0.05 eV on a centre and 1 point on a share nine times in ten, but another choice of orbitals often changes a share by 10 to 60% of itself, and typically moves a centre by 0.1 eV, or by 0.3 for an early metal's d and 0.7 for a metal's p."}, "notes": ["Our DFT code projects the states on free atoms' orbitals, made orthogonal by Löwdin's method, and our own script averages over energy, so counts and shares are approximate.", "A shell's centre is the mean energy of the middle 80% of its filled states, over all its element's atoms, and its marks are the means around their 10% and 90% points. Its count includes its share of the bonds, so a formally empty shell has one too.", "Energies are from the valence-band top, and states are counted down to −17 eV. A shell may have gaps between its marks, so its centre is a mean and needn't be a level. Weight in a distant band can pull a mark far out, and the centre too.", "The shares of the highest filled and the lowest empty state are means over any states that are degenerate with them. Those within 0.3 eV can differ, since a flatter band nearby can outweigh that state.", "The rest of the states lies in shells that aren't named, such as most elements' outer s, or in no orbital, as between the atoms. Most metals' empty p shells aren't projected on, so their neighbours' counts and shares take in part of that weight.", "These states are calculated without spin–orbit coupling, which would split Po 6p and Rb 4p.", "The remaining notes are on the crystal's structure and ground state.", "Nearly all the compounds of Po from which the hull is built are copies of like elements' compounds, so a missing competing phase is likelier than usual.", "Without spin–orbit coupling, the gap in r²SCAN+rVV10 of a compound of Pb, Bi or Po can be far wider than the real one, as it is in PbTe and Bi₂Te₃.", "With spin–orbit coupling a gap in r²SCAN+rVV10 is usually too narrow, so it needn't be nearer the real one than the gap without."], "values": {"filled_shells": {"Rb 4p": {"electrons_per_atom": 6.0, "centre_eV": -9.1, "lower_mark_eV": -9.1, "upper_mark_eV": -9.1}, "Po 6p": {"electrons_per_atom": 2.5, "centre_eV": null, "lower_mark_eV": null, "upper_mark_eV": -3.9}, "Cl 3p": {"electrons_per_atom": 5.5, "centre_eV": -1.63, "lower_mark_eV": -3.5, "upper_mark_eV": -0.7}}, "shares_within_0.3_eV_of_the_valence_band_top_percent": {"Cl 3p": 87, "the rest": 13}, "shares_within_0.3_eV_of_the_conduction_band_bottom_percent": {"Po 6p": 57, "Cl 3p": 33, "the rest": 10}, "shares_of_the_highest_filled_state_percent": {"Cl 3p": 87, "the rest": 13}, "shares_of_the_lowest_empty_state_percent": {"Po 6p": 58, "Cl 3p": 31, "the rest": 11}}, "structure": {"cell": {"a": 10.251}, "sites": [["Rb", "8c", 0.25, 0.25, 0.25], ["Po", "4a", 0, 0, 0], ["Cl", "24e", 0.2534, 0, 0]], "relaxed_in": "r²SCAN+rVV10", "starting_structure": "a guess, made by putting other elements into another crystal's structure, with its cell estimated from like compounds, by learned potentials and a fit to DFT's volumes"}, "ground_state": {"method": "r²SCAN+rVV10", "program": "our DFT code", "energy_above_hull_meV_per_atom": 0, "magnetic_order": "none"}, "notes_on_the_results": {"notes": ["Part of Po 6p lies far down, among the s bands, which pull its lower mark down to −14.2 eV, and can pull its centre too, which comes out at −5.32 eV, so neither is given as a value.", "The highest energy at which Rb 4p holds most of the states is −9.06 eV, and the next band begins 4.50 eV above that."]}, "run_times": {"this_property": ["Our DFT code, r²SCAN+rVV10 single point with density of states (9 atoms, 5×5×5 k-mesh, 10×10×10 k-mesh for the density of states): 17 s on 16 vCPUs (Intel Xeon)."]}}